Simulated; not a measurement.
{"formula": "InAlF4", "space_group": "C2/c", "property": "Seebeck coefficient against doping and temperature", "of": {"carriers": "electrons"}, "method": {"name": "Boltzmann equation at a constant relaxation time, on r²SCAN's bands with spin–orbit coupling", "program": "The DFT code and BoltzTraP2 26.3.1", "known_error": "In our only tests with gaps over 1 eV in r²SCAN, on three oxides and TiCoSb, whose gaps reach 2.2 eV, it fell short of all 14 measured coefficients, typically by a third."}, "notes": ["BoltzTraP2 interpolated the bands from 593 k-points that symmetry leaves distinct, and misses further points near the edges by about 2 meV.", "Each mass is that of one parabolic band with as many electrons and the same conductivity or Seebeck coefficient.", "While one sign of carrier conducts, the coefficient depends on how the relaxation time changes with energy, and not on its length. The second set of values has scattering in proportion to the density of states, which in doped crystals missed measurements by more, nearly always falling short, and sometimes had the wrong sign.", "The highest power factor is sought among the dopings of 10¹⁷ to 10²¹ per cm³ that give the coefficient the carriers' own sign, and leave the Fermi level within 0.5 eV of the gap.", "Doping only moves the Fermi level in the static crystal's bands, which is crude at 10²¹ per cm³. Phonon drag and polarons are left out, and whether the crystal can be so doped or so heated isn't calculated.", "The remaining notes are on the crystal's structure and ground state.", "The gap of a halide in r²SCAN is typically 25 to 35% too narrow, by our tests."], "caution": "Some of these results are doubtful; see the notes after them.", "structure": {"cell": {"a": 13.576, "b": 4.956, "c": 5.133, "beta": 111.31}, "sites": [["In", "4e", 0, 0.2401, 0.25], ["Al", "4c", 0.25, 0.25, 0], ["F", "8f", 0.1158, 0.3527, 0.8809], ["F", "8f", 0.219, 0.0267, 0.6956]], "relaxed_in": "r²SCAN", "starting_structure": "a calculated one from the Alexandria database"}, "values": {"net_doping_per_cm3": [1e+18, 1e+19, 1e+20, 1e+21], "seebeck_coefficient_microvolt_per_K": {"300 K": [-623, -424, -226, -49], "600 K": [-682, -484, -285, -98], "900 K": [-721, -522, -324, -134]}, "seebeck_coefficient_with_scattering_by_density_of_states_microvolt_per_K": {"300 K": [-613, -415, -220, -49], "600 K": [-677, -478, -281, -90], "900 K": [-711, -512, -314, -119]}, "seebeck_coefficient_by_axis_microvolt_per_K": {"best conducting": {"300 K": [-620, -422, -224, -46], "600 K": [-678, -480, -282, -98], "900 K": [-718, -520, -322, -135]}, "second": {"300 K": [-627, -428, -231, -54], "600 K": [-688, -489, -291, -99], "900 K": [-724, -526, -327, -134]}, "third": {"300 K": [-603, -405, -210, -32], "600 K": [-662, -463, -265, -69], "900 K": [-705, -507, -310, -136]}}, "conductivity_over_relaxation_time_1e18_per_ohm_m_s": {"300 K": [0.034, 0.34, 3.4, 31], "600 K": [0.033, 0.33, 3.2, 31], "900 K": [0.032, 0.32, 3.2, 30]}, "conductivity_over_relaxation_time_by_axis_1e18_per_ohm_m_s": {"best conducting": {"300 K": [0.061, 0.61, 6.0, 50], "600 K": [0.056, 0.56, 5.6, 51], "900 K": [0.054, 0.54, 5.3, 51]}, "second": {"300 K": [0.041, 0.41, 4.1, 41], "600 K": [0.041, 0.41, 4.1, 40], "900 K": [0.041, 0.41, 4.1, 40]}, "third": {"300 K": [0.00084, 0.0083, 0.079, 0.59], "600 K": [0.00069, 0.0069, 0.067, 0.52], "900 K": [0.00061, 0.0061, 0.06, 0.5]}}, "fermi_level_above_the_conduction_band_bottom_eV": {"300 K": [-0.13, -0.07, -0.01, 0.14], "600 K": [-0.3, -0.18, -0.06, 0.13], "900 K": [-0.49, -0.31, -0.13, 0.12]}, "conductivity_mass_in_electron_masses": {"300 K": [0.82, 0.82, 0.83, 0.92], "600 K": [0.86, 0.86, 0.87, 0.92], "900 K": [0.89, 0.89, 0.89, 0.92]}, "seebeck_mass_in_electron_masses": {"300 K": [2.7, 2.7, 2.6, 1.7], "600 K": [2.2, 2.1, 2.1, 1.8], "900 K": [1.9, 1.9, 1.9, 1.7]}, "highest_power_factor_over_relaxation_time_1e10_W_per_m_K2_s": {"300 K": 19, "600 K": 36, "900 K": 56}, "doping_at_that_power_factor_per_cm3": {"300 K": 2e+20, "600 K": 4e+20, "900 K": 7e+20}, "seebeck_coefficient_at_that_power_factor_microvolt_per_K": {"300 K": -171, "600 K": -171, "900 K": -161}, "gap_of_these_bands_eV": 2.77}, "ground_state": {"method": "r²SCAN", "program": "dft", "energy_above_hull_meV_per_atom": 22, "magnetic_order": "none"}, "notes_on_the_results": {"notes": ["The bands have a gap of 2.77 eV, against a gap of 2.80 eV without spin–orbit coupling.", "Within 0.3 eV of their bottom, the conduction bands have minima at a point near k = (0.43, 0.52, −0.39) (2 valleys) and at a point near k = (0.08, 0.49, −0.5) (2 valleys, 0.18 eV higher). Here k is in the reciprocal axes of the conventional cell. Valleys with a barrier of under 15 meV between them count as one.", "The values without an axis are for grains of all orientations side by side. In so low a symmetry the axes are the conductivity's principal ones, which are found anew at each doping and temperature. It can conduct under 5% as well along the third as it does at best, so the coefficient there is of little use."]}, "run_times": {"this_property": ["r²SCAN+SOC single point with band energies, 3 runs (12 atoms, 60 k-points): from 16 s (bands at 70 k-points) to 37 s (bands at 262 k-points) on 16 vCPUs, summing to 78 s.", "BoltzTraP2, band interpolation and Boltzmann transport (12 atoms, 4 bands, 593 irreducible k-points): 6 s on 4 vCPUs (Intel Xeon).", "BoltzTraP2, band interpolation and search for valleys (12 atoms, 4 bands, 593 irreducible k-points): 4 s on 4 vCPUs (Intel Xeon).", "Together these used 21 vCPU-minutes."]}}